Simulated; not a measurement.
{"property": "how strain changes a point defect's energies", "host": "rock-salt TiC", "formula": "TiC", "defect": "Pd on a site of Ti", "symbol": "Pd_Ti", "method": "Plane-wave PAW DFT, in a supercell of 128 sites with 6×6×6 k-points, Methfessel–Paxton smearing of 0.2 eV and the defect's own symmetry, at 0 K and without vibrations, dispersion or spin–orbit coupling. It started on that site and was rattled and relaxed, and no other site was searched. PBEsol relaxed the atoms to 0.005 eV/Å without strain, and to 0.01 at each strain of the series. r²SCAN and RPBE each moved the atoms again, without strain. Each method has its own lattice and elastic constants, and its cutoff's middle is 390 eV in PBEsol, 450 eV in r²SCAN and 390 eV in RPBE. Each relaxed cell was searched for lower electronic states of that symmetry. A strained one starts from the unstrained structure and magnetic order, so another form may come lower under strain. Dipoles come from the stress less the perfect supercell's, averaged over the defect's own symmetry.", "known_error": "On about 4×4×4 k-points the main method (PBEsol, or RPBE in Fe, Co and Ni) missed 63 measured volumes of solutes and vacancies in elemental metals by just over 25% of their mean size on average, with every clear sign right, which narrowly fails a mark that was set beforehand. It was worst in iron and for both vacancies that were checked, whose contractions came out about twice the measured ones. No compound was checked. The series' departures from straight lines depend on the k-mesh, and are unsure.", "definitions": "Strain and stress are positive in tension. The conventional cell's a lies along x and its b in the plane of x and y, and tensors are listed as xx, yy, zz, yz, xz and xy. The elastic dipole is minus the formation energy's slope in the strain, with the atoms' chemical potentials fixed. The relaxation volume is that energy's slope in the pressure, where 1 Å³ is 6.24 meV/GPa. It's the crystal's change of volume at a fixed number of sites. An atom's listed neighbours are only its nearest, and may leave out bonds that are over about a tenth longer. Under biaxial strain the crystal is a film on the named plane with a free face, and under uniaxial stress a bar along the named direction with free sides, both by linear elasticity.", "notes": [], "host_crystal": {"space_group": "Fm-3m", "a_b_c_Å": {"PBEsol": [4.293, 4.293, 4.293], "r²SCAN": [4.327, 4.327, 4.327], "RPBE": [4.359, 4.359, 4.359]}, "volume_per_atom_Å3": {"PBEsol": 9.89, "r²SCAN": 10.13, "RPBE": 10.36}, "bulk_modulus_GPa": {"PBEsol": 268, "r²SCAN": 263, "RPBE": 238}, "elastic_constants_in_PBEsol_GPa": {"C11": 556, "C12": 124, "C44": 173}}, "structure_in_PBEsol": {"point_group_within_0.04_Å": "m-3m", "in_words": "One Pd has 6 C at 2.18 Å, and lies on a site of Ti, which in the perfect crystal has 6 neighbours at a mean 2.15 Å.", "nearest_atoms_Å": ["Pd 0.00 0.00 0.00", "C 2.18 0.00 0.00", "C 0.00 0.00 -2.18", "C 0.00 0.00 2.18", "C 0.00 -2.18 0.00", "C 0.00 2.18 0.00", "C -2.18 0.00 0.00"]}, "Bader_charges_and_volumes_in_PBEsol": "Pd +0.45 e and 12.5 Å³; the perfect host's C -1.66 e and 11.8 Å³; the perfect host's Ti +1.66 e and 8.0 Å³", "elastic_dipole_eV": {"PBEsol": [1.5, 1.5, 1.5, 0.0, 0.0, 0.0], "r²SCAN": [1.5, 1.5, 1.5, 0.0, 0.0, 0.0], "RPBE": [1.8, 1.8, 1.8, 0.0, 0.0, 0.0]}, "relaxation_volume_Å3": {"PBEsol": 0.9, "r²SCAN": 0.9, "RPBE": 1.2}, "slopes_of_the_formation_energy": {"meV_per_%_of_biaxial_strain": {"(0 0 1)": {"PBEsol": -24, "r²SCAN": -22, "RPBE": -27}}, "meV_per_%_of_strain_under_uniaxial_stress": {"[1 0 0]": {"PBEsol": -10, "r²SCAN": -9, "RPBE": -11}}}, "agreement_of_the_methods": "Each of the defect's volumes and slopes has 3 methods. Of the 3 that aren't close to zero, they agree on every sign, and their range is a median 16% of the largest size.", "series_in_PBEsol": {"hydrostatic_pressure": {"volume_change_%": [-1.5, 0.0, 1.5], "pressure_GPa": [4.15, 0.0, -3.89], "defect": {"change_in_formation_energy_meV": [24, 0, -22], "mean_distance_from_Pd_to_its_6_nearest_C_Å": [2.165, 2.176, 2.187]}}, "biaxial_strain_on_(0 0 1)": {"strain_%": [-2.0, -1.0, 0.0, 1.0, 2.0], "stress_GPa": [-14.02, -6.61, 0.0, 5.9, 11.16], "volume_change_per_unit_strain": 1.55, "defect": {"change_in_formation_energy_meV": [60, 27, 0, -21, -38], "mean_distance_from_Pd_to_its_6_nearest_C_Å": [2.153, 2.165, 2.176, 2.187, 2.199]}}, "uniaxial_stress_along_[1 0 0]": {"strain_%": [-1.0, 0.0, 1.0], "stress_GPa": [-5.38, 0.0, 4.84], "volume_change_per_unit_strain": 0.64, "defect": {"change_in_formation_energy_meV": [12, 0, -8], "mean_distance_from_Pd_to_its_6_nearest_C_Å": [2.171, 2.176, 2.18]}}}, "run_times": ["PBEsol relaxation, in the DFT code (128 atoms): 23 s on 32 vCPUs (Intel Xeon).", "PBEsol relaxation and search for lower states of the perfect supercell, in the DFT code (128 atoms): 54 s on 32 vCPUs (AMD EPYC).", "PBEsol relaxation and search for lower states, in the DFT code (128 atoms): 405 s on 32 vCPUs (Intel Xeon).", "PBEsol relaxations and searches for lower states under strain of the perfect supercell, in the DFT code, 3 runs (128 atoms): 163 to 793 s each on 32 vCPUs (AMD EPYC).", "PBEsol relaxations and searches for lower states under strain, in the DFT code, 3 runs (128 atoms): 485 to 2,553 s each on 32 vCPUs (Intel Xeon).", "r²SCAN relaxation and search for lower states of the perfect supercell, in the DFT code (128 atoms): 128 s on 32 vCPUs (AMD EPYC).", "r²SCAN relaxation and search for lower states, in the DFT code (128 atoms): 496 s on 32 vCPUs (Intel Xeon).", "RPBE relaxation and search for lower states of the perfect supercell, in the DFT code (128 atoms): 79 s on 32 vCPUs (AMD EPYC).", "RPBE relaxation and search for lower states, in the DFT code (128 atoms): 218 s on 32 vCPUs (AMD EPYC)."]}